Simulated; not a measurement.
{"formula": "Cu3AuSn", "space_group": "P2_13", "property": "orbital make-up of the electronic states", "method": {"name": "r²SCAN, with Löwdin's projections of the states", "program": "our DFT code", "known_error": "In our tests on 61 crystals, our DFT code and VASP agreed within 0.05 eV on a centre and 1 point on a share nine times in ten, but another choice of orbitals often changes a share by 10 to 60% of itself, and typically moves a centre by 0.1 eV, or by 0.3 for an early metal's d and 0.7 for a metal's p."}, "notes": ["Our DFT code projects the states on free atoms' orbitals, made orthogonal by Löwdin's method, and our own script averages over energy, so counts and shares are approximate.", "A shell's centre is the mean energy of the middle 80% of its filled states, over all its element's atoms, and its marks are the means around their 10% and 90% points. Its count includes its share of the bonds, so a formally empty shell has one too.", "Energies are from the Fermi level, and states are counted down to −12 eV, or −17 for Sn 5s and Sn 5p. A shell may have gaps between its marks, so its centre is a mean and needn't be a level. Weight in a distant band can pull a mark far out, and the centre too.", "Densities of states are of both spins, and are converged to about 5%, except beside narrow peaks and in dips. Those at the Fermi level are averaged over about 0.1 eV, so beside a steep edge they take in its tail.", "These states are calculated without spin–orbit coupling, which would split Au 5d and Sn 5p."], "caution": "Some of these results are doubtful; see the notes after them.", "values": {"filled_shells": {"Cu 3d": {"electrons_per_atom": 9.8, "centre_eV": -3.05, "lower_mark_eV": -4.4, "upper_mark_eV": -2.0}, "Au 5d": {"electrons_per_atom": 9.7, "centre_eV": -5.22, "lower_mark_eV": -6.4, "upper_mark_eV": -2.9}, "Sn 5s": {"electrons_per_atom": 1.6, "centre_eV": -7.92, "lower_mark_eV": -10.2, "upper_mark_eV": -1.4}, "Sn 5p": {"electrons_per_atom": 3.2, "centre_eV": -4.12, "lower_mark_eV": -7.1, "upper_mark_eV": -0.8}}, "states_at_the_fermi_level_per_eV_per_atom": 0.39, "mean_states_per_eV_per_atom_in_ranges_from_the_fermi_level": {"−1.5 to 0 eV": 0.37, "−0.3 to 0 eV": 0.36, "0 to 0.3 eV": 0.34, "0 to 1.5 eV": 0.31}, "shares_at_the_fermi_level_percent": {"Sn 5p": 21, "Cu 3d": 15, "Sn 5s": 8, "Au 5d": 7, "the rest": 50}, "states_at_the_fermi_level_per_eV_per_atom_of_its_element": {"Cu 3d": 0.095, "Au 5d": 0.13, "Sn 5s": 0.15, "Sn 5p": 0.4}}, "structure": {"cell": {"a": 6.791}, "sites": [["Cu", "12b", 0.1085, 0.119, 0.8536], ["Au", "4a", 0.5148, 0.5148, 0.5148], ["Sn", "4a", 0.2535, 0.2535, 0.2535]], "relaxed_in": "r²SCAN", "starting_structure": "a calculated one from the Materials Project"}, "ground_state": {"method": "r²SCAN", "program": "our DFT code", "energy_above_hull_meV_per_atom": 176, "magnetic_order": "none"}, "notes_on_the_results": {"notes": ["Within 1.5 eV of the Fermi level the density of states, per eV and atom and averaged over about 0.1 eV, is highest (0.58) at the lower end of that range. Within 1.5 eV of the Fermi level it is lowest (0.12) at +1.35 eV.", "The rest of the states lies in shells that aren't named, such as most elements' outer s, or in no orbital, as between the atoms. At the Fermi level it is so large that the named shells are a poor description. Most metals' empty p shells aren't projected on, so their neighbours' counts and shares take in part of that weight."]}, "run_times": {"this_property": ["Our DFT code, r²SCAN single point with density of states (20 atoms, 6×6×6 k-mesh, 10×10×10 k-mesh for the density of states): 1.7 min on 16 vCPUs (AMD EPYC)."]}}